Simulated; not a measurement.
{"material": "amorphous Nb₀.₆Sc₀.₄O₁.₈N₀.₂ on InAs", "family": "amorphous insulators on silicon, germanium and other cubic channels", "design": {"channel": "InAs", "host": "Nb", "guest": "Sc", "share": 0.4, "nitrogen": 0.1}, "what": "one periodic stack of amorphous Nb₀.₆Sc₀.₄O₁.₈N₀.₂ and InAs(001), with two interfaces", "formula": "In48Nb30Sc20As40N12O99", "method": "A stack is periodic, with two abrupt interfaces on InAs(001), and has no native oxide, interlayer, hydrogen or fixed charge. Both of the channel's faces end in In. The insulator has just enough extra anions to take the electrons of the faces' cut bonds. The insulator was melted and quenched between the faces by the learned potential PET-MAD, with every mass set to 25 u, under restraints that keep the channel whole, its back bonds free of anions, the anions apart and the film unpolarised. Then r²SCAN relaxed it for up to about eight steps at one k-point, with the channel's inner planes held, and lined up the two sides by the potentials at their atoms. The insulator's edges are medians over 6 cells of the glass alone, which PET-MAD quenched and r²SCAN relaxed. They are from PBE0 with 1/ε∞ of exact exchange, in one snapshot of PET-MAD's zero-point and 300 K vibrations. The channel's edges are HSE06's at r²SCAN's lattice, with the valence edge raised as spin–orbit coupling raises r²SCAN's. The code is our DFT code, but for the channel's lattice and spin–orbit shift and the glass's ε∞, which are VASP's.", "check_against_measurements": {"summary": "This method failed its check, against internal photoemission from one group on 12 channels and photoemission from seven groups on silicon. Between channels, a change in the insulator's conduction edge over the channel's valence edge was 0.68 eV off (root mean square), where 0.5 was allowed and predicting no change gives 0.70. A change of insulator was 0.69 eV off for electrons, against 0.64, and 0.87 for holes, against 0.92. Without silica, both were about twice as far off as predicting no change. Against internal photoemission, the conduction edges of insulators other than silica lay 0.5 eV too low on silicon, on average, and 0.5 eV too high on germanium. Barriers for holes were 0.7 eV too high on average, and Al₂O₃'s and HfO₂'s on silicon 0.9 to 2.3 eV too high. Nine of the alloy channels weren't compared, SiGe among them. The channel's gap, which the barrier for electrons subtracts, is unchecked, as are the density, the permittivity and the bonds.", "properties": {}}, "caveats": ["The potential feels no long-range field, and it sets where the ions near the interface end up, and so the interface's dipole. Melting eight pairs again in r²SCAN moved their mean barriers by up to 0.7 eV, and the standard errors leave that out.", "A stack has a gap if r²SCAN gives it over 0.3 eV at its one k-point. The others are averaged in, and the mean is unsound if they are the majority.", "By our own rule, a cell is partly crystallised if its cations' strongest Bragg peak is over half a perfect crystal's. Glassy ones have 0.15 to 0.4 of it, and some lie between.", "The hybrid's gaps of these glasses can miss those of real films by about 2 eV either way. Silica's is 9.9 eV against a measured 8.9 (Afanas'ev and Stesmans, 2000)."], "this_stack": {"electron_barrier_ev": 2.05, "hole_barrier_ev": 2.483, "r2scan_gap_at_one_k_point_ev": 1.224}, "mean_of_all_stacks": {"electron_barrier_ev": 2.136, "hole_barrier_ev": 2.397, "percent_with_a_gap": 100.0}, "partly_crystallised": false, "strongest_bragg_peak_of_the_cations": 0.311, "mean_atom_of_the_channel_faces": {"bonds_to_insulator_anions": 2.562, "bonds_to_insulator_cations": 0.375, "bonds_along_the_face": 0.0, "share_with_under_four_bonds": 0.062}, "largest_force_left_ev_angstrom": 0.539, "quench_ps": 13.8, "structure_from_learned_potential": {"lattice_angstrom": [[12.219, 0.0, 0.0], [0.0, 12.219, 0.0], [0.0, 0.0, 36.038]], "sites_fractional": [["In", 0.9808, 0.9935, 0.4273], ["In", 0.2251, 0.2646, 0.4221], ["In", 0.0112, 0.531, 0.4246], ["In", 0.2833, 0.8033, 0.4271], ["In", 0.499, 0.0276, 0.4232], ["In", 0.7247, 0.2364, 0.4289], ["In", 0.5079, 0.491, 0.4228], ["In", 0.7375, 0.7437, 0.4216], ["As", 0.126, 0.4013, 0.3788], ["As", 0.3602, 0.136, 0.3819], ["As", 0.1198, 0.8759, 0.3847], ["As", 0.3768, 0.634, 0.3862], ["As", 0.6228, 0.3637, 0.3796], ["As", 0.8687, 0.1264, 0.3835], ["As", 0.6269, 0.8888, 0.382], ["As", 0.8645, 0.6205, 0.3805], ["In", 0.9988, 0.2531, 0.3411], ["In", 0.2451, 0.9966, 0.3392], ["In", 0.9995, 0.7477, 0.3398], ["In", 0.263, 0.5161, 0.3387], ["In", 0.4946, 0.2464, 0.3375], ["In", 0.7545, 0.0021, 0.3385], ["In", 0.5016, 0.7542, 0.3415], ["In", 0.7454, 0.4928, 0.3375], ["As", 0.125, 0.125, 0.2967], ["As", 0.375, 0.375, 0.2967], ["As", 0.125, 0.625, 0.2967], ["As", 0.375, 0.875, 0.2967], ["As", 0.625, 0.125, 0.2967], ["As", 0.875, 0.375, 0.2967], ["As", 0.625, 0.625, 0.2967], ["As", 0.875, 0.875, 0.2967], ["In", 0.0, 0.0, 0.2543], ["In", 0.25, 0.25, 0.2543], ["In", 0.0, 0.5, 0.2543], ["In", 0.25, 0.75, 0.2543], ["In", 0.5, 0.0, 0.2543], ["In", 0.75, 0.25, 0.2543], ["In", 0.5, 0.5, 0.2543], ["In", 0.75, 0.75, 0.2543], ["As", 0.125, 0.375, 0.2119], ["As", 0.375, 0.125, 0.2119], ["As", 0.125, 0.875, 0.2119], ["As", 0.375, 0.625, 0.2119], ["As", 0.625, 0.375, 0.2119], ["As", 0.875, 0.125, 0.2119], ["As", 0.625, 0.875, 0.2119], ["As", 0.875, 0.625, 0.2119], ["In", 0.0, 0.25, 0.1695], ["In", 0.25, 0.0, 0.1695], ["In", 0.0, 0.75, 0.1695], ["In", 0.25, 0.5, 0.1695], ["In", 0.5, 0.25, 0.1695], ["In", 0.75, 0.0, 0.1695], ["In", 0.5, 0.75, 0.1695], ["In", 0.75, 0.5, 0.1695], ["As", 0.125, 0.125, 0.1271], ["As", 0.375, 0.375, 0.1271], ["As", 0.125, 0.625, 0.1271], ["As", 0.375, 0.875, 0.1271], ["As", 0.625, 0.125, 0.1271], ["As", 0.875, 0.375, 0.1271], ["As", 0.625, 0.625, 0.1271], ["As", 0.875, 0.875, 0.1271], ["In", 0.994, 0.0064, 0.0852], ["In", 0.2452, 0.2579, 0.0832], ["In", 0.0024, 0.5019, 0.0829], ["In", 0.2479, 0.7519, 0.0837], ["In", 0.4956, 0.0005, 0.0848], ["In", 0.7618, 0.2396, 0.0863], ["In", 0.4886, 0.5086, 0.0843], ["In", 0.7482, 0.7521, 0.0848], ["As", 0.1254, 0.3805, 0.0369], ["As", 0.3707, 0.1257, 0.0389], ["As", 0.1132, 0.8785, 0.0415], ["As", 0.3531, 0.6178, 0.0402], ["As", 0.6328, 0.3741, 0.0491], ["As", 0.8931, 0.1408, 0.0402], ["As", 0.6201, 0.8782, 0.0415], ["As", 0.8794, 0.6366, 0.0415], ["In", 0.0199, 0.2805, 0.9808], ["In", 0.2112, 0.0246, 0.0007], ["In", 0.9653, 0.7862, 0.9956], ["In", 0.237, 0.4873, 0.9821], ["In", 0.5425, 0.2234, 0.0097], ["In", 0.7658, 0.0004, 0.007], ["In", 0.508, 0.7262, 0.0066], ["In", 0.7502, 0.5018, 0.006], ["O", 0.5987, 0.6279, 0.4442], ["O", 0.4626, 0.2875, 0.5148], ["N", 0.7966, 0.0491, 0.9081], ["Nb", 0.8016, 0.4242, 0.9235], ["O", 0.3248, 0.469, 0.8082], ["O", 0.7347, 0.4052, 0.818], ["O", 0.432, 0.0725, 0.8435], ["O", 0.1637, 0.0165, 0.5322], ["Nb", 0.0028, 0.8904, 0.7474], ["O", 0.4046, 0.4455, 0.9703], ["Sc", 0.3474, 0.6187, 0.5265], ["O", 0.6802, 0.9582, 0.6898], ["O", 0.6054, 0.3944, 0.4641], ["O", 0.6523, 0.0684, 0.7581], ["Sc", 0.2491, 0.7231, 0.8233], ["N", 0.6781, 0.55, 0.5274], ["Nb", 0.9087, 0.086, 0.8042], ["Sc", 0.8017, 0.649, 0.5585], ["O", 0.1551, 0.1104, 0.7899], ["Nb", 0.5185, 0.5293, 0.9512], ["O", 0.7313, 0.8435, 0.7645], ["O", 0.0489, 0.9851, 0.9033], ["O", 0.4389, 0.7129, 0.4927], ["Sc", 0.3536, 0.2902, 0.7745], ["O", 0.6169, 0.8374, 0.4896], ["O", 0.1483, 0.609, 0.8074], ["O", 0.1199, 0.1406, 0.9649], ["O", 0.7713, 0.6937, 0.479], ["Sc", 0.2491, 0.0594, 0.4869], ["Sc", 0.9261, 0.8695, 0.5737], ["O", 0.3692, 0.4115, 0.4469], ["O", 0.1294, 0.9622, 0.7317], ["O", 0.0255, 0.7406, 0.7542], ["N", 0.5393, 0.4913, 0.8188], ["O", 0.471, 0.3113, 0.8674], ["Sc", 0.0971, 0.4074, 0.8958], ["Sc", 0.8991, 0.3702, 0.8334], ["Sc", 0.8898, 0.6488, 0.871], ["O", 0.8918, 0.0534, 0.4791], ["Nb", 0.1474, 0.4513, 0.794], ["O", 0.8734, 0.2317, 0.8034], ["N", 0.7991, 0.0062, 0.8272], ["O", 0.2111, 0.624, 0.9471], ["Nb", 0.7439, 0.1738, 0.9338], ["O", 0.1057, 0.0415, 0.4634], ["Nb", 0.2427, 0.0061, 0.7683], ["O", 0.9236, 0.3809, 0.889], ["O", 0.2532, 0.4703, 0.5194], ["O", 0.7345, 0.7353, 0.6737], ["O", 0.0895, 0.8112, 0.5816], ["N", 0.2487, 0.2397, 0.4803], ["O", 0.8866, 0.8971, 0.6289], ["O", 0.4346, 0.8734, 0.4354], ["O", 0.0237, 0.6791, 0.4552], ["O", 0.0158, 0.2075, 0.5169], ["N", 0.0808, 0.355, 0.8311], ["Nb", 0.9103, 0.9103, 0.9199], ["O", 0.7114, 0.6677, 0.8359], ["O", 0.333, 0.8978, 0.7324], ["O", 0.1624, 0.7894, 0.8686], ["O", 0.6965, 0.0119, 0.5274], ["O", 0.6282, 0.1514, 0.8347], ["Sc", 0.1032, 0.9432, 0.8478], ["O", 0.787, 0.5576, 0.9018], ["O", 0.661, 0.1362, 0.9791], ["O", 0.2088, 0.3623, 0.7589], ["O", 0.6132, 0.5945, 0.993], ["Sc", 0.1736, 0.8399, 0.5291], ["Nb", 0.0678, 0.6831, 0.6092], ["O", 0.5026, 0.9622, 0.5412], ["O", 0.3607, 0.109, 0.7642], ["N", 0.8547, 0.9015, 0.9706], ["Nb", 0.9829, 0.297, 0.4764], ["Nb", 0.1513, 0.2078, 0.8399], ["N", 0.8535, 0.8195, 0.8834], ["O", 0.3219, 0.7995, 0.5616], ["O", 0.6644, 0.2483, 0.5214], ["Nb", 0.0099, 0.0435, 0.5164], ["O", 0.1162, 0.3955, 0.9495], ["Nb", 0.6879, 0.0365, 0.8657], ["Sc", 0.7738, 0.8296, 0.8305], ["O", 0.0896, 0.561, 0.5804], ["O", 0.9155, 0.7358, 0.8197], ["O", 0.2342, 0.8942, 0.8046], ["Sc", 0.6081, 0.8423, 0.6582], ["Nb", 0.4505, 0.1639, 0.8823], ["Nb", 0.9441, 0.626, 0.7826], ["O", 0.4323, 0.4308, 0.7455], ["O", 0.8588, 0.8623, 0.4483], ["O", 0.8897, 0.0365, 0.7506], ["O", 0.0409, 0.5868, 0.8905], ["O", 0.2262, 0.6969, 0.6286], ["O", 0.5776, 0.7315, 0.551], ["Nb", 0.9262, 0.7482, 0.4871], ["O", 0.2619, 0.4467, 0.8839], ["Nb", 0.3567, 0.7326, 0.6058], ["Sc", 0.6971, 0.7111, 0.7315], ["O", 0.4575, 0.7966, 0.6366], ["Nb", 0.577, 0.5574, 0.5719], ["O", 0.1359, 0.2347, 0.8922], ["O", 0.6376, 0.9004, 0.8578], ["Nb", 0.6979, 0.5542, 0.804], ["Sc", 0.7492, 0.9712, 0.4776], ["Sc", 0.441, 0.8802, 0.4922], ["Sc", 0.0942, 0.5522, 0.5231], ["Nb", 0.336, 0.3576, 0.4938], ["O", 0.012, 0.7007, 0.6602], ["Nb", 0.1841, 0.0792, 0.9178], ["O", 0.0434, 0.2434, 0.4347], ["O", 0.4144, 0.6036, 0.5833], ["O", 0.8692, 0.2358, 0.9537], ["O", 0.2445, 0.9702, 0.9461], ["O", 0.912, 0.7006, 0.5978], ["Nb", 0.1251, 0.699, 0.9135], ["Sc", 0.5158, 0.0906, 0.7929], ["Nb", 0.6002, 0.6694, 0.4945], ["O", 0.1905, 0.6765, 0.5164], ["Sc", 0.5615, 0.1152, 0.5122], ["O", 0.837, 0.3069, 0.4649], ["Sc", 0.5946, 0.3183, 0.8285], ["O", 0.6423, 0.8936, 0.605], ["O", 0.3528, 0.6395, 0.8555], ["O", 0.5827, 0.1155, 0.9058], ["O", 0.3348, 0.1512, 0.9155], ["O", 0.5709, 0.4087, 0.5723], ["Nb", 0.4433, 0.8177, 0.7514], ["O", 0.8936, 0.5355, 0.8268], ["O", 0.465, 0.6708, 0.9529], ["N", 0.0014, 0.8641, 0.5127], ["O", 0.2879, 0.2492, 0.8252], ["N", 0.8941, 0.8661, 0.7086], ["O", 0.27, 0.8823, 0.4843], ["O", 0.9387, 0.6311, 0.5246], ["O", 0.5082, 0.2565, 0.7877], ["O", 0.657, 0.4328, 0.9504], ["O", 0.4824, 0.5236, 0.515], ["O", 0.0189, 0.4897, 0.7675], ["N", 0.8028, 0.6085, 0.7619], ["Nb", 0.8833, 0.7909, 0.6636], ["O", 0.0326, 0.4478, 0.4787], ["O", 0.9394, 0.0274, 0.5607], ["O", 0.3761, 0.6926, 0.7772], ["Nb", 0.6031, 0.3829, 0.515], ["O", 0.5913, 0.6171, 0.763], ["O", 0.2098, 0.0555, 0.8644], ["Nb", 0.7446, 0.9743, 0.736], ["O", 0.4999, 0.9147, 0.7832], ["O", 0.0167, 0.1031, 0.8414], ["Nb", 0.4506, 0.5383, 0.7787], ["O", 0.4298, 0.0566, 0.4803], ["O", 0.7892, 0.8123, 0.5465], ["O", 0.6926, 0.6011, 0.6001], ["O", 0.6436, 0.0951, 0.4568], ["Nb", 0.3876, 0.4946, 0.8627], ["O", 0.8753, 0.4503, 0.9678], ["O", 0.4992, 0.514, 0.8987], ["O", 0.5471, 0.7843, 0.7132], ["N", 0.0213, 0.7775, 0.9392], ["O", 0.7243, 0.2899, 0.8995], ["Nb", 0.632, 0.883, 0.5544], ["O", 0.0035, 0.933, 0.7985]]}, "structure_after_r2scan": {"lattice_angstrom": [[12.219, 0.0, 0.0], [0.0, 12.219, 0.0], [0.0, 0.0, 36.038]], "sites_fractional": [["In", 0.0103, 0.0294, 0.4245], ["In", 0.241, 0.2528, 0.4214], ["In", 0.012, 0.5175, 0.4271], ["In", 0.27, 0.8035, 0.4297], ["In", 0.5102, 0.0079, 0.4239], ["In", 0.7219, 0.2344, 0.4353], ["In", 0.493, 0.4905, 0.4151], ["In", 0.7151, 0.7352, 0.4321], ["As", 0.1274, 0.3908, 0.3809], ["As", 0.3724, 0.1248, 0.3824], ["As", 0.1175, 0.8778, 0.3839], ["As", 0.3638, 0.6366, 0.3852], ["As", 0.6279, 0.3607, 0.3814], ["As", 0.8624, 0.1319, 0.3838], ["As", 0.6346, 0.8784, 0.3815], ["As", 0.859, 0.6197, 0.3869], ["In", 0.9966, 0.2517, 0.3414], ["In", 0.2471, 0.9956, 0.3394], ["In", 0.9922, 0.7423, 0.342], ["In", 0.2565, 0.5096, 0.3387], ["In", 0.4976, 0.2474, 0.3385], ["In", 0.7552, 0.0021, 0.3388], ["In", 0.5003, 0.7527, 0.3417], ["In", 0.7485, 0.4953, 0.3398], ["As", 0.125, 0.125, 0.2967], ["As", 0.375, 0.375, 0.2967], ["As", 0.125, 0.625, 0.2967], ["As", 0.375, 0.875, 0.2967], ["As", 0.625, 0.125, 0.2967], ["As", 0.875, 0.375, 0.2967], ["As", 0.625, 0.625, 0.2967], ["As", 0.875, 0.875, 0.2967], ["In", 0.0, 0.0, 0.2543], ["In", 0.25, 0.25, 0.2543], ["In", 0.0, 0.5, 0.2543], ["In", 0.25, 0.75, 0.2543], ["In", 0.5, 0.0, 0.2543], ["In", 0.75, 0.25, 0.2543], ["In", 0.5, 0.5, 0.2543], ["In", 0.75, 0.75, 0.2543], ["As", 0.125, 0.375, 0.2119], ["As", 0.375, 0.125, 0.2119], ["As", 0.125, 0.875, 0.2119], ["As", 0.375, 0.625, 0.2119], ["As", 0.625, 0.375, 0.2119], ["As", 0.875, 0.125, 0.2119], ["As", 0.625, 0.875, 0.2119], ["As", 0.875, 0.625, 0.2119], ["In", 0.0, 0.25, 0.1695], ["In", 0.25, 0.0, 0.1695], ["In", 0.0, 0.75, 0.1695], ["In", 0.25, 0.5, 0.1695], ["In", 0.5, 0.25, 0.1695], ["In", 0.75, 0.0, 0.1695], ["In", 0.5, 0.75, 0.1695], ["In", 0.75, 0.5, 0.1695], ["As", 0.125, 0.125, 0.1271], ["As", 0.375, 0.375, 0.1271], ["As", 0.125, 0.625, 0.1271], ["As", 0.375, 0.875, 0.1271], ["As", 0.625, 0.125, 0.1271], ["As", 0.875, 0.375, 0.1271], ["As", 0.625, 0.625, 0.1271], ["As", 0.875, 0.875, 0.1271], ["In", 0.9963, 0.0032, 0.0836], ["In", 0.2481, 0.2538, 0.0839], ["In", 0.0057, 0.4994, 0.0828], ["In", 0.2489, 0.7491, 0.0832], ["In", 0.4971, 0.0013, 0.0835], ["In", 0.7605, 0.2391, 0.0859], ["In", 0.4933, 0.5046, 0.0851], ["In", 0.7517, 0.7491, 0.0834], ["As", 0.1241, 0.3704, 0.0386], ["As", 0.3737, 0.1309, 0.0387], ["As", 0.1106, 0.868, 0.04], ["As", 0.3548, 0.6081, 0.0409], ["As", 0.6337, 0.3737, 0.05], ["As", 0.8925, 0.1425, 0.0385], ["As", 0.6218, 0.8753, 0.0398], ["As", 0.8852, 0.6322, 0.0398], ["In", 0.0107, 0.2746, 0.9814], ["In", 0.212, 0.0244, 0.0054], ["In", 0.9702, 0.7717, 0.9894], ["In", 0.2463, 0.4671, 0.9847], ["In", 0.5199, 0.2576, 0.0037], ["In", 0.7708, 0.9964, 0.0063], ["In", 0.5148, 0.7122, 0.008], ["In", 0.7619, 0.4872, 0.0057], ["O", 0.6009, 0.5946, 0.445], ["O", 0.4702, 0.2544, 0.5173], ["N", 0.7642, 0.0418, 0.9095], ["Nb", 0.8231, 0.4029, 0.9231], ["O", 0.3349, 0.4187, 0.8156], ["O", 0.757, 0.3913, 0.8164], ["O", 0.4785, 0.0459, 0.845], ["O", 0.1806, 0.9933, 0.5343], ["Nb", 0.0125, 0.8805, 0.7513], ["O", 0.432, 0.4058, 0.9762], ["Sc", 0.3619, 0.584, 0.527], ["O", 0.6982, 0.9337, 0.6876], ["O", 0.6365, 0.3417, 0.4724], ["O", 0.6639, 0.0617, 0.7525], ["Sc", 0.2721, 0.7126, 0.8229], ["N", 0.6896, 0.491, 0.5343], ["Nb", 0.9124, 0.0676, 0.8094], ["Sc", 0.8049, 0.6219, 0.558], ["O", 0.1654, 0.1016, 0.793], ["Nb", 0.5341, 0.5083, 0.9547], ["O", 0.7361, 0.8367, 0.7652], ["O", 0.0436, 0.9683, 0.9073], ["O", 0.4641, 0.6811, 0.4982], ["Sc", 0.3733, 0.298, 0.777], ["O", 0.6342, 0.8371, 0.4767], ["O", 0.1786, 0.5917, 0.8058], ["O", 0.1152, 0.129, 0.9674], ["O", 0.7631, 0.6463, 0.4887], ["Sc", 0.2708, 0.0359, 0.4896], ["Sc", 0.9409, 0.8445, 0.5765], ["O", 0.3862, 0.3883, 0.4458], ["O", 0.1379, 0.9532, 0.7357], ["O", 0.0362, 0.7316, 0.7625], ["N", 0.5637, 0.4766, 0.8247], ["O", 0.4772, 0.3066, 0.8676], ["Sc", 0.1127, 0.3845, 0.8975], ["Sc", 0.9237, 0.3696, 0.8289], ["Sc", 0.9077, 0.6505, 0.8833], ["O", 0.9172, 0.0267, 0.4766], ["Nb", 0.1679, 0.4343, 0.7981], ["O", 0.8956, 0.2167, 0.8077], ["N", 0.8037, 0.9959, 0.8357], ["O", 0.2254, 0.6027, 0.9499], ["Nb", 0.7169, 0.1791, 0.9314], ["O", 0.133, 0.0128, 0.4645], ["Nb", 0.2564, 0.9981, 0.7703], ["O", 0.9383, 0.3671, 0.8881], ["O", 0.2668, 0.4439, 0.5181], ["O", 0.7489, 0.7101, 0.678], ["O", 0.0992, 0.784, 0.5848], ["N", 0.2649, 0.2175, 0.4795], ["O", 0.8979, 0.8705, 0.631], ["O", 0.4309, 0.8543, 0.4317], ["O", 0.0395, 0.652, 0.4621], ["O", 0.0347, 0.18, 0.5169], ["N", 0.1106, 0.3324, 0.8353], ["Nb", 0.8844, 0.9325, 0.9183], ["O", 0.7172, 0.6624, 0.8436], ["O", 0.3446, 0.9015, 0.7315], ["O", 0.1827, 0.7647, 0.8696], ["O", 0.7156, 0.9817, 0.5276], ["O", 0.654, 0.1429, 0.8277], ["Sc", 0.102, 0.9149, 0.8534], ["O", 0.8099, 0.5466, 0.911], ["O", 0.6394, 0.1562, 0.9765], ["O", 0.2185, 0.3529, 0.7599], ["O", 0.6278, 0.5888, 0.9926], ["Sc", 0.1946, 0.8172, 0.5342], ["Nb", 0.0738, 0.6529, 0.6104], ["O", 0.5228, 0.9165, 0.5388], ["O", 0.3717, 0.1048, 0.7676], ["N", 0.868, 0.9014, 0.9703], ["Nb", 0.0046, 0.2705, 0.4771], ["Nb", 0.1571, 0.1798, 0.8433], ["N", 0.8477, 0.8143, 0.8901], ["O", 0.3291, 0.7982, 0.571], ["O", 0.6719, 0.2046, 0.5337], ["Nb", 0.0291, 0.0132, 0.5167], ["O", 0.1264, 0.3773, 0.9516], ["Nb", 0.658, 0.0288, 0.8639], ["Sc", 0.7773, 0.8219, 0.8372], ["O", 0.0969, 0.5342, 0.5803], ["O", 0.9394, 0.7279, 0.8308], ["O", 0.2511, 0.8849, 0.8051], ["Sc", 0.6234, 0.8132, 0.6589], ["Nb", 0.4278, 0.1568, 0.8768], ["Nb", 0.9584, 0.62, 0.7931], ["O", 0.4409, 0.4457, 0.7549], ["O", 0.8551, 0.8207, 0.457], ["O", 0.8974, 0.017, 0.7552], ["O", 0.0665, 0.5568, 0.8873], ["O", 0.2346, 0.6638, 0.6289], ["O", 0.6245, 0.6919, 0.5462], ["Nb", 0.9369, 0.7289, 0.4916], ["O", 0.2803, 0.4354, 0.891], ["Nb", 0.3662, 0.7103, 0.6092], ["Sc", 0.7082, 0.6976, 0.736], ["O", 0.4697, 0.767, 0.6408], ["Nb", 0.5868, 0.5192, 0.5769], ["O", 0.1365, 0.2097, 0.8958], ["O", 0.6334, 0.8843, 0.8565], ["Nb", 0.7187, 0.5478, 0.8119], ["Sc", 0.7641, 0.956, 0.4757], ["Sc", 0.4639, 0.8455, 0.4873], ["Sc", 0.1041, 0.5342, 0.523], ["Nb", 0.3531, 0.3329, 0.4932], ["O", 0.0188, 0.6739, 0.662], ["Nb", 0.179, 0.0591, 0.922], ["O", 0.0621, 0.2077, 0.4346], ["O", 0.4317, 0.5895, 0.5815], ["O", 0.8545, 0.2256, 0.9481], ["O", 0.2461, 0.9596, 0.952], ["O", 0.919, 0.6724, 0.598], ["Nb", 0.1423, 0.6672, 0.9131], ["Sc", 0.5345, 0.0884, 0.7888], ["Nb", 0.6136, 0.6029, 0.4978], ["O", 0.2119, 0.6535, 0.522], ["Sc", 0.5759, 0.078, 0.5137], ["O", 0.8598, 0.2771, 0.4673], ["Sc", 0.622, 0.3075, 0.8323], ["O", 0.6598, 0.8556, 0.6033], ["O", 0.3849, 0.6036, 0.8431], ["O", 0.573, 0.1322, 0.9012], ["O", 0.3346, 0.1332, 0.916], ["O", 0.5644, 0.3734, 0.5798], ["Nb", 0.4542, 0.8172, 0.7499], ["O", 0.8835, 0.5356, 0.8359], ["O", 0.4641, 0.6415, 0.9573], ["N", 0.0231, 0.8378, 0.5145], ["O", 0.3118, 0.2013, 0.8394], ["N", 0.9091, 0.8498, 0.7114], ["O", 0.2878, 0.8548, 0.4877], ["O", 0.9463, 0.6041, 0.5268], ["O", 0.5217, 0.2544, 0.7903], ["O", 0.6739, 0.4168, 0.9552], ["O", 0.4962, 0.4836, 0.5147], ["O", 0.0127, 0.4647, 0.7858], ["N", 0.8217, 0.6109, 0.7698], ["Nb", 0.8958, 0.7684, 0.6672], ["O", 0.0491, 0.4215, 0.4794], ["O", 0.9544, 0.0002, 0.56], ["O", 0.3911, 0.6977, 0.7779], ["Nb", 0.6142, 0.3372, 0.5229], ["O", 0.6066, 0.6138, 0.7716], ["O", 0.2128, 0.0224, 0.8694], ["Nb", 0.7562, 0.9596, 0.7345], ["O", 0.5141, 0.9135, 0.781], ["O", 0.0263, 0.0811, 0.8463], ["Nb", 0.469, 0.5458, 0.7902], ["O", 0.4449, 0.027, 0.4809], ["O", 0.8148, 0.7884, 0.5441], ["O", 0.6973, 0.5721, 0.6047], ["O", 0.6553, 0.0818, 0.4598], ["Nb", 0.4067, 0.46, 0.8668], ["O", 0.8933, 0.4179, 0.9707], ["O", 0.5129, 0.5001, 0.9026], ["O", 0.5605, 0.7709, 0.7144], ["N", 0.0205, 0.7312, 0.9339], ["O", 0.7197, 0.2997, 0.8955], ["Nb", 0.6568, 0.8509, 0.5528], ["O", 0.0082, 0.9203, 0.8033]]}, "definitions": "The barrier for holes is the channel's valence edge less the insulator's, and that for electrons is the insulator's conduction edge less the channel's. By our own rule, the glass's valence edge passes over one filled level for every 20 anions, which in oxides usually puts it 0.2 to 0.7 eV under the highest, and with nitrogen can put it further. Its conduction edge passes over up to as many empty levels that are spread over fewer than ten atoms.", "run_times": ["r²SCAN and HSE06 on the channel's crystal in our DFT code (8 atoms): 52 s on 16 vCPUs (AMD EPYC).", "melt, quench and vibrations of the glass with PET-MAD, 6 runs (105 atoms): 1,361 to 3,015 s each on 4 vCPUs (AMD EPYC, Intel Xeon).", "r²SCAN relaxation of the glass in our DFT code, 6 runs (105 atoms): 196 to 977 s each on 16 vCPUs (AMD EPYC, Intel Xeon).", "levels of the glass in our DFT code, once with HSE06 and twice with dielectric-dependent PBE0, 6 runs (105 atoms): 303 to 821 s each on 16 vCPUs (AMD EPYC, Intel Xeon).", "melt and quench of the insulator on the channel with PET-MAD, 10 runs (249 atoms): 720 to 1,982 s each on 16 vCPUs (AMD EPYC, Intel Xeon).", "r²SCAN relaxation of the stack in our DFT code, 10 runs (249 atoms): 350 to 1,482 s each on 16 vCPUs (AMD EPYC, Intel Xeon)."]}